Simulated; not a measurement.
{"formula": "Ca2Cu3O5", "space_group": "Immm", "property": "refractive index and optical absorption", "method": {"name": "r²SCAN by independent particles, moved to HSE06's gap, without excitons, local fields, phonons or spin–orbit coupling", "program": "dft", "known_error": "We have no test on magnets, and in our tests on 54 other crystals with direct gaps over 1.2 eV, it missed the refractive index measured below the gap by 3% on average."}, "notes": ["The onsets share the error of HSE06's gap. In our tests on nine magnetic oxides of copper, HSE06's gap was always wider than the measured one, by 1.4 eV on average.", "The remaining notes are on the crystal's structure and ground state.", "r²SCAN can choose the wrong magnetic order, or give one to a crystal that really has none."], "caution": "Some of these results are doubtful; see the notes after them.", "structure": {"cell": {"a": 3.154, "b": 3.844, "c": 18.49}, "sites": [["Ca", "4i", 0, 0, 0.3965], ["Cu", "2a", 0, 0, 0], ["Cu", "4i", 0, 0, 0.2087], ["O", "2d", 0.5, 0, 0.5], ["O", "4i", 0, 0, 0.1031], ["O", "4j", 0.5, 0, 0.2904]], "relaxed_in": "r²SCAN", "starting_structure": "a calculated one from the Open Quantum Materials Database"}, "values": {"refractive_index_at_long_wavelengths": 2.44, "electronic_permittivity": 5.94, "refractive_index_at_589_nm": 2.66, "refractive_index_at_589_nm_by_polarisation": {"along a": 2.05, "along b": 3.09, "along c": 2.74}, "birefringence_at_long_wavelengths": 0.777, "birefringence_at_589_nm": 1.036, "abbe_number": 7.2, "onset_of_direct_absorption_at_1_per_μm_eV": 3.1, "onset_above_band_gap_eV": 0.51, "onset_of_direct_absorption_at_10_per_μm_eV": 3.32, "direct_absorption_at_589_nm_per_μm": 0, "efficiency_of_an_ideal_solar_cell_0.5_μm_thick_by_direct_absorption_percent": 2.8}, "ground_state": {"method": "r²SCAN", "program": "dft", "energy_above_hull_meV_per_atom": 62, "magnetic_order": "antiferromagnetic"}, "notes_on_the_results": {"notes": ["Every transition is moved up by 2.35 eV, which makes the least direct gap 3.06 eV, as in HSE06. The band gap in HSE06 is 2.59 eV, and without phonons nothing is absorbed between the two.", "The transition across r²SCAN's least direct gap is forbidden or nearly so: its Kane energy 2|p|²/m is under 0.01 eV. No transition at that point up to 3.0 eV higher has a mean Kane energy of 1 eV.", "Some polarisation reaches 1 per μm at 3.06 eV, and at 3.23 eV all of them do, a spread of 0.17 eV. By axis, it is first reached at 3.06 eV along a, 3.23 eV along b and 3.20 eV along c.", "Up to 10 eV, the mean ε₂, smoothed, has peaks of 14 at 3.7 eV and 3.6 at 7.3 eV.", "Sunlight (AM1.5G) offers 5.1 mA/cm² above the band gap of 2.59 eV, of which a film 500 nm thick on a mirror, with no reflection at its front, absorbs 1.3 by direct transitions. With only the radiative loss of a perfect absorber with that gap, a film's efficiency would be 2.8%. With so indirect a gap a real film also absorbs with a phonon's help, as silicon does, and could be far more efficient. That is as uncertain as the absorption near the edge.", "The shift exceeds the gap that it corrects, so the strength of the absorption near the edge is uncertain. Where that absorption is strong, the index is uncertain too, even at long wavelengths. In a magnet one shift for all transitions is crude, and those within an ion's own shell, which colour many such crystals, are missing.", "The remaining notes are on the crystal's structure and ground state.", "Another structure of this formula, one built by analogy in space group Cmmm, lies 34 meV per atom below the crystal.", "Without a U, the gap in r²SCAN of a compound with moments on an open d shell can be several times too narrow."]}, "run_times": {"this_property": ["HSE06 single point with band energies (20 atoms, 40 k-points, bands at 5 k-points, spin-polarised): 51 s on 16 vCPUs (AMD EPYC).", "r²SCAN single point with independent-particle optics, 2 runs (20 atoms, 216 k-points, spin-polarised): 45 s (1 k-point for the optics, 45 empty bands) and 20 min (73 empty bands) on 16 vCPUs (AMD EPYC).", "Together these used 5.9 vCPU-hours."]}}